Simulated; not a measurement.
{"step": "CHCC* → CCC* + H*", "face": "CoSi₂(110)", "about": "Part of a network of reactions for the thermal atomic layer deposition of CoSi2 on itself. The slab was cut from the crystal at rev-vdW-DF2's lattice (a = 5.349 Å), and is 7.6 Å thick, with its lowest 60% of atoms held and Co and Si outermost. In rev-vdW-DF2 its surface energy is 16% above that of the lowest face that was tried, (111), at chemical potentials midway between those of the film's equilibria with its two neighbouring solids. In rev-vdW-DF2's tests of this slab with Cl, CO and an adatom, a finer k-mesh than the energies' moved an energy of adsorption by up to 0.03 eV (1.8%), a wider cell (where the site was the same) by 0.02 eV (1.3%), and more held layers by 0.03 eV (1.8%), where the percentages are of those energies' mean size.", "method": "Plane-wave PAW DFT in our DFT code. rev-vdW-DF2 made the structures and vibrations, from starts that learned potentials proposed, and r²SCAN+rVV10, optB88-vdW and RPBE are single points on those structures. optB88-vdW is close kin to rev-vdW-DF2, so their agreement shows little, and RPBE has no dispersion, so it binds large fragments too weakly. A star marks what is adsorbed. Each fragment is alone in its cell on a clean face, where a film that grows is crowded and rough. Energies are electronic, with no zero-point energy unless they say so. The slab is Co30Si60, with its lowest 54 atoms held, in a cell of 1.21 nm² by 22.5 Å, with a dipole correction. Its k-mesh is 2×2 shifted for structures and 3×3 shifted for energies, which are extrapolated from a Gaussian smearing of 0.2 eV. Each energy had a search for lower electronic states. rev-vdW-DF2's also tested for a magnet, and the other methods have spin only where it found one. Wavenumbers are with the slab held still, so by the reduced mass the stretch of a bond to one of its atoms is too low, by up to about half where that atom is much the lighter. Reactants and products are each at their lowest found, and apart, from runs that aren't among those timed here. Atoms count as bonded within 1.22 times the sum of their covalent radii plus 0.1 Å, and hollows of different stacking aren't told apart.", "search": "The learned potential PET-MAD began 18 scans and 40 guesses with the bonds half made, and refined the lowest, which it also tried at 24 other places. Another learned potential climbed from 32 copies of the lowest tops. DFT tried 2 of the lowest paths, and a lower one may exist. Moves between sites and conformers are taken to be faster than the step. One calculator jumped between all these structures, which is the likely cause of any warning on its trajectory's energy.", "known_errors": ["Against 15 barriers of small molecules on Ru, Rh, Ir and NiAl, derived from measurements (three are those of functionals that match molecular beams, one of them RPBE), the mean absolute error was 0.41 eV (46% of the mean size) in rev-vdW-DF2, 0.50 (55%) in r²SCAN+rVV10, 0.35 (39%) in optB88-vdW and 0.16 (18%) in RPBE. On average rev-vdW-DF2 put the 7 from the gas 0.56 eV (77%) too low, the 5 splittings on the surface 0.29 eV (31%) too low and the 3 recombinations 0.28 eV (22%) too high. In rev-vdW-DF2, 29 differences between them of over 0.2 eV (0.87 on average) were 58% off, and 86% had the right sign. So rev-vdW-DF2 missed our pass mark (0.2 eV and 25%, with differences under 50% off and 85% right in sign). RPBE met it. Trends between faces are barely tested. No measured case had a halogen, a precursor or a large ligand, or was on Mo or a silicide.", "A random 162 steps were searched again on PET-MAD alone, about three times as hard and from another seed. In rev-vdW-DF2 its top was over 0.1 eV lower (about 14% of a typical barrier) in 24, and that much higher in 11. Only 10 of the lower ones were converged saddles that lead to the products, and those were at most 0.5 eV lower.", "As a test of the program alone, VASP made r²SCAN+rVV10 single points on the same structures for 1099 steps of smaller fragments without spin. Its barriers differed from our DFT code's by a mean 0.004 eV (0.6% of their mean size), and by at most 0.03."], "outcome": "The top is a saddle that was converged on DFT's forces, with a negative curvature along its mode. DFT relaxations from its two sides gave the structures before and after it. Those could stop at 0.05 eV/Å, so either may be a shelf and no true minimum.", "top_above_the_reactants_eV": {"rev-vdW-DF2": 1.44, "r²SCAN+rVV10": 1.52, "optB88-vdW": 1.49, "RPBE": 1.53, "range": "0.09 eV, 6% of their mean size (0.08 eV without RPBE)"}, "reaction_energy_eV": {"rev-vdW-DF2": 0.86, "r²SCAN+rVV10": 0.82, "optB88-vdW": 0.88, "RPBE": 0.93, "range": "0.11 eV, 13% of their mean size (0.06 eV without RPBE)", "signs": "agree"}, "rates": {"about": "By transition-state theory, at kT/h over the highest in free energy of the top and the two sides, with no tunnelling, diffusion or count of equivalent paths. Where two fragments meet, a constant is per site, and is to be multiplied by both coverages. The adsorbate's atoms vibrate harmonically on a rigid slab, with imaginary modes and those under 50 cm⁻¹ raised to that, which understates the entropy of what is loosely bound.", "°C": [200, 300, 400], "forward": {"rev-vdW-DF2_zero_point_change_to_the_top_eV": -0.17, "rev-vdW-DF2_prefactor_over_the_top_at_300_°C_per_s": "1.6e+13", "log10_rate_constant_per_s": {"rev-vdW-DF2": [-0.4, 2.1, 3.8], "r²SCAN+rVV10": [-1.3, 1.3, 3.2], "optB88-vdW": [-1.0, 1.6, 3.4], "RPBE": [-1.4, 1.2, 3.1], "range": [1.0, 0.9, 0.7], "range_without_RPBE": [0.9, 0.8, 0.6]}}, "backward": {"rev-vdW-DF2_zero_point_change_to_the_top_eV": -0.05, "rev-vdW-DF2_prefactor_over_the_top_at_300_°C_per_s": "1.4e+13", "log10_rate_constant_per_s": {"rev-vdW-DF2": [7.5, 8.5, 9.3], "r²SCAN+rVV10": [6.2, 7.5, 8.4], "optB88-vdW": [7.2, 8.3, 9.1], "RPBE": [7.2, 8.3, 9.1], "range": [1.3, 1.0, 0.9], "range_without_RPBE": [1.3, 1.0, 0.9]}}}, "in_rev-vdW-DF2": {"apart": {"CHCC*": "C to 1 Co and 1 Si (×2)", "CCC*": "C to 1 Co and 1 Si (×2)", "H*": "H to 1 Co and 1 Si"}, "along_the_path": {"before": {"eV_against_the_top_on_the_structures_mesh": -1.41, "parting_C3–H4_Å": 1.1, "bonded": "C to 1 Co and 1 Si (×2)"}, "top": {"eV_against_the_top_on_the_structures_mesh": 0.0, "parting_C3–H4_Å": 1.77, "bonded": "C to 1 Co and 1 Si (×2); H to 1 Co"}, "after": {"eV_against_the_top_on_the_structures_mesh": -0.46, "parting_C3–H4_Å": 2.91, "bonded": "C to 1 Co and 1 Si (×2); H to 1 Co and 1 Si"}}, "at_the_top": {"bonds_to_the_slab_Å": {"C1–Co(s)": [1.87], "C1–Si(s)": [1.94], "C3–Co(s)": [1.87], "C3–Si(s)": [1.92], "H4–Co(s)": [1.53]}, "own_bonds_Å": {"C1–C2": 1.31, "C2–C3": 1.31}, "bader_charge_e": -1.71, "bader_charges_e": {"C1": -0.7, "C2": -0.27, "C3": -0.69, "H4": -0.05}, "work_function_eV": {"clean": 5.09, "with_it": 5.11}, "d_band_centre_of_the_bonded_atoms_when_clean_eV": -1.17, "largest_move_of_a_slab_atom_Å": 0.21, "wavenumbers_cm-1": "774i 251 280 304 325 351 449 487 502 1254 1668 1787", "structure_Å": "C1 0.00 0.00 1.20; C2 1.04 0.76 1.45; C3 2.01 1.59 1.15; H4 3.70 1.56 1.70; Co(s) -1.53 -0.03 0.12; Si(s) 0.36 -1.51 0.04; Co(s) 3.61 1.62 0.18; Si(s) 1.65 3.10 0.02"}}, "run_times": ["a search for a fragment's poses with the learned potential PET-MAD (94 atoms): 471 s on 16 vCPUs (AMD EPYC).", "a search for a step's saddles with the learned potential PET-MAD (94 atoms): 895 s on 16 vCPUs (AMD EPYC).", "rev-vdW-DF2 search for a saddle and its ends in our DFT code, with the learned potential PET-MAD choosing the steps (94 atoms): 795 s on 16 vCPUs (Intel Xeon).", "rev-vdW-DF2 relaxation of a slab in our DFT code (90 atoms): 25 s on 16 vCPUs (AMD EPYC).", "rev-vdW-DF2 single point on a slab in our DFT code, with a search for lower electronic states, 3 runs (90 to 94 atoms): 28 to 258 s each on 16 vCPUs (AMD EPYC).", "r²SCAN+rVV10 single point on a slab in our DFT code, with a search for lower electronic states, 2 runs (90 to 94 atoms): 130 to 234 s each on 16 vCPUs (AMD EPYC, Intel Xeon).", "optB88-vdW single point on a slab in our DFT code, with a search for lower electronic states, 2 runs (90 to 94 atoms): 46 to 64 s each on 16 vCPUs (Intel Xeon).", "RPBE single point on a slab in our DFT code, with a search for lower electronic states, 2 runs (90 to 94 atoms): 28 to 50 s each on 16 vCPUs (AMD EPYC, Intel Xeon).", "searches for saddles and their ends with a learned potential, and not DFT (94 atoms): 7 s on one shared H100.", "rev-vdW-DF2 force constants of an adsorbate by finite differences in our DFT code (94 atoms): 277 s on 16 vCPUs (AMD EPYC)."]}